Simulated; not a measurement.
{"material": "amorphous La₂Si₂O₇", "defect": "interstitial Li", "method": "These results are calculated by density functional theory, in the hybrid HSE06 unless a key names another functional. The film is modelled by 6 periodic cells, with no surface, which were chosen from 8 for a low energy, a wide gap and few dangling bonds. First the learned potential PET-MAD-S 1.6 quenched them from the melt at about 70 K/ps, with springs to keep hot anions from pairing. r²SCAN then aged each by keeping whichever of over 100 local disturbances lowered it, and r²SCAN+rVV10 relaxed it to zero stress. Plain r²SCAN then relaxed its atoms once more. Each site is a random hollow of a cell. The film only relaxes about the defect, and isn't melted or annealed with it, so an impurity that was there during growth may be bonded otherwise. The search can move the defect by a bond or more, and to another place at each charge. Our plane-wave PAW DFT code relaxed each charge at fixed volume and spin, first in r²SCAN (500 eV) from distorted starts and from the neighbouring charges' structures, and then in HSE06 (450 eV) from the best of those, at Γ. Spin–orbit coupling and zero-point motion are left out. Charged cells have Kumagai and Oba's correction, and vertical levels that of Gake et al., both in our own code, with the film's dielectric constants from perturbation theory in r²SCAN, at Γ in one to three of its cells.", "known_error": "In our tests, mostly on vacancies, H and main-group guests in oxides and nitrides, a site's thermodynamic level in HSE06 moved by 0.05 eV in VASP at the same structures (root mean square), by 0.2 in a cell four times as large, and by 0.2 with 60% more starts, which moved a mean of six sites by 0.1. Most hardly moved, and a few by 1 eV or more. Those starts moved HSE06's vertical levels by 0.4 eV, and formation energies in both HSE06 and r²SCAN by 0.2, apart from two sites in Si₃N₄. Where we compared them, HSE06's gaps of such cells lay from about 1.5 eV under measured ones (SiO₂ and AlN) to about 1 over (Nb₂O₅), so whether a level near an edge is in a real film's gap isn't settled.", "check_against_measurements": "In HSE06, eleven vertical levels in amorphous oxides were 0.9 eV from measured absorption, photoemission and detrapping energies (root mean square), which misses our bar of 0.6, though an absorption also has the attraction that these leave out. The error in a change was 1.2 eV, against 2.1 for predicting none. HSE06's thermodynamic levels in two silicate glasses failed against redox potentials in melts: under 80% of pairs were in order, and changes were worse than predicting none. A melt compensates each charge and these cells don't, and the errors follow the defect's charge, by about 1 eV for each unit.", "definitions": "A level is the Fermi level at which two relaxed charges are equal in energy, whatever barrier lies between them. A vertical level keeps the atoms of its first charge, and has no attraction between electron and hole. Each method's edges are its own highest filled and lowest empty levels of the same cell with nothing added. They can be tail states, and they and the film's own traps can lie on the miscoordinated atoms that a fast quench leaves. U is the level at which a charge gains an electron less that at which it loses one. It is given only at sites where every carrier is on or beside the defect, and the spin on the Li changes in both steps with no bond between anions made or broken, so its mean needn't be the difference of the mean levels. A carrier counts as spread if under about half of it lies in a sphere of 15 atoms' volume. So small a cell can't hold a shallow, hydrogen-like state. A state with no unpaired electron is spin-restricted. Each method has its own state of each charge, which is the lowest that it found, except that one with a spread carrier has to be 0.7 eV lower to count, and one with a carrier trapped elsewhere 0.5 eV. Charges that weren't tried can be lower, as the film itself can trap further carriers. A bond is any contact within 0.45 Å of the covalent radii's sum that no third atom bridges at over 80°. Formation energies have the Fermi level at the method's own valence edge, and exchange atoms with bcc Li. They leave out what the glass itself gained, where undoing the defect shows a gain. If the Li held all the change, its formal valence would be the charge. An atom's spin or share is that in its Voronoi cell.", "charges_tried": ["+1", "0"], "site": "6 of 6", "place_angstrom": [7.72, 4.17, 3.94], "the_host_cells_atoms_by_number_of_bonds_in_r2scan": {"La": {"6": 3, "7": 9, "8": 8}, "O": {"2": 5, "3": 45, "4": 20}, "Si": {"4": 20}}, "structure_before_relaxing_made_from_the_r2scan_host": {"lattice_angstrom": [[11.977, -0.311, 0.285], [-0.309, 11.547, -0.32], [0.277, -0.315, 11.584]], "positions_angstrom": {"La1": [6.48, 7.74, 9.42], "La2": [6.66, 2.02, 5.07], "La3": [6.73, 9.96, 1.28], "La4": [5.47, 8.17, 4.59], "La5": [9.79, 0.38, -0.18], "La6": [0.75, 9.2, 0.28], "La7": [9.28, 1.43, 8.03], "La8": [9.36, 7.27, 3.29], "La9": [0.95, -0.21, 9.03], "La10": [10.35, 4.17, 1.32], "La11": [0.18, 10.12, 3.99], "La12": [3.38, 5.8, 7.99], "La13": [4.55, 1.27, 8.06], "La14": [1.19, 6.81, 2.99], "La15": [9.71, 8.81, 7.21], "La16": [10.14, 1.26, 3.69], "La17": [2.3, 3.26, 2.92], "La18": [10.43, 4.46, 5.61], "La19": [10.85, 5.68, 9.47], "La20": [4.13, 1.22, 0.53], "O21": [10.9, 0.72, 9.35], "O22": [4.3, 6.11, 5.93], "O23": [7.11, 6.42, 4.7], "O24": [6.88, 0.84, 7.22], "O25": [5.88, 3.31, 6.88], "O26": [1.76, 9.28, 9.64], "O27": [8.2, 0.31, 10.0], "O28": [4.76, 9.42, 2.6], "O29": [12.27, -0.19, 2.82], "O30": [6.24, 9.87, 10.7], "O31": [9.47, 3.77, 10.65], "O32": [1.03, 2.46, 6.84], "O33": [11.06, 7.54, 11.03], "O34": [10.6, 5.21, 3.43], "O35": [10.61, 9.65, 9.42], "O36": [6.36, 10.16, 8.28], "O37": [7.37, 7.7, 7.06], "O38": [9.0, 10.79, 2.36], "O39": [4.6, 4.47, 3.8], "O40": [3.07, 10.6, 7.9], "O41": [2.05, 1.42, 4.75], "O42": [12.03, 2.73, 4.66], "O43": [4.12, 8.09, 8.87], "O44": [1.0, 4.77, 1.53], "O45": [1.9, 1.77, 1.2], "O46": [6.54, 0.85, 1.4], "O47": [1.96, 8.95, 2.43], "O48": [4.11, 1.54, 3.18], "O49": [1.06, 5.03, 7.97], "O50": [8.48, 10.72, 6.93], "O51": [2.17, 5.01, 4.57], "O52": [11.52, 7.1, 7.72], "O53": [6.55, 3.22, 2.64], "O54": [7.26, 5.24, 10.86], "O55": [7.47, 9.0, 3.43], "O56": [11.27, 1.8, 1.48], "O57": [9.02, 2.71, 5.3], "O58": [3.42, 3.42, 8.47], "O59": [4.2, 3.59, 1.38], "O60": [4.5, 0.99, 5.71], "O61": [8.79, 9.69, -0.13], "O62": [8.8, 2.25, 1.72], "O63": [9.44, 6.7, 5.76], "O64": [9.03, 7.57, 9.39], "O65": [5.59, 0.6, 10.04], "O66": [7.43, 3.43, 8.99], "O67": [1.95, 6.67, 11.94], "O68": [12.51, -0.58, 11.76], "O69": [2.17, 8.09, 7.31], "O70": [0.2, 9.83, 6.65], "O71": [2.98, 1.52, 10.12], "O72": [0.68, 7.87, 5.06], "O73": [5.75, 5.52, 8.5], "O74": [10.85, 3.44, 7.93], "O75": [9.69, 9.52, 4.64], "O76": [3.6, 6.93, 3.56], "O77": [2.86, 10.77, 3.8], "O78": [0.92, 2.81, 9.33], "O79": [5.92, 5.64, 1.75], "O80": [5.99, 10.03, 5.71], "O81": [2.6, 4.29, 10.76], "O82": [3.07, 10.71, 0.98], "O83": [12.04, 4.78, 11.23], "O84": [7.89, 5.05, 6.98], "O85": [8.52, 6.01, 1.39], "O86": [11.41, 8.09, 2.69], "O87": [8.15, 0.09, 4.7], "O88": [11.52, 0.4, 5.7], "O89": [6.63, 7.78, 0.38], "O90": [7.19, 2.75, 11.6], "Si91": [0.62, 1.9, 5.38], "Si92": [2.9, 9.1, 8.48], "Si93": [7.22, 2.29, 1.43], "Si94": [6.64, 4.35, 7.83], "Si95": [7.87, 3.77, 10.53], "Si96": [0.68, 8.25, 6.63], "Si97": [6.78, -0.47, 9.98], "Si98": [7.84, 6.48, 6.12], "Si99": [3.25, 9.93, 2.38], "Si100": [8.46, 10.24, 3.81], "Si101": [5.3, 4.27, 2.32], "Si102": [7.05, 6.28, 0.76], "Si103": [0.5, 1.01, 1.19], "Si104": [1.53, 5.15, 11.66], "Si105": [9.93, 8.52, 10.4], "Si106": [0.46, 3.54, 7.94], "Si107": [3.66, 5.65, 4.53], "Si108": [6.85, 10.77, 6.81], "Si109": [3.55, 0.76, 4.46], "Si110": [2.51, 3.01, 9.75], "Li111": [7.72, 4.17, 3.94]}}, "gap_in_hse06_ev": 5.77, "gap_in_r2scan_ev": 4.46, "levels": [{"charges": "+1/0", "above_valence_edge_in_hse06_ev": 4.8, "below_conduction_edge_in_hse06_ev": 0.97, "above_valence_edge_in_r2scan_ev": 3.88, "notes_on_hse06": ["Here a carrier lies mainly on the film's atoms beyond the defect's first neighbours at charge 0, in a trap that the film has anyway or that the defect made."]}], "states_in_hse06": [{"charge": "+1", "unpaired_electrons": 0, "lowest_of_the_charges_tried_at_fermi_levels": "below 4.80 eV", "formation_energy_in_r2scan_ev": -3.83, "correction_included_in_hse06_ev": 0.17, "bonds_of_the_added_Li": "O at 1.84, O at 1.98, O at 2.10, O at 2.12 Å", "unpaired_electrons_tried_in_either_method": [0], "starts": {"HSE06": 2, "r²SCAN": 8}, "largest_force_ev_per_angstrom": 0.014, "relaxed_positions_of_atoms_that_moved_over_0.15_angstrom": {"La8": [9.5, 7.38, 3.25], "O23": [7.12, 6.27, 4.63], "O31": [9.49, 3.92, 10.73], "O57": [8.98, 2.79, 5.15], "O85": [8.29, 6.01, 1.62], "Si101": [5.16, 4.24, 2.27], "Li111": [7.35, 5.2, 3.15]}}, {"charge": "0", "unpaired_electrons": 1, "carriers": "some trapped elsewhere in the film", "lowest_of_the_charges_tried_at_fermi_levels": "above 4.80 eV", "formation_energy_in_r2scan_ev": 0.06, "bonds_of_the_added_Li": "O at 1.84, O at 1.96, O at 2.08, O at 2.14 Å", "atoms_with_most_spin": [{"atom": "La16", "spin": 0.23, "from_the_added_atom_angstrom": 4.8, "bonds": "O at 2.46, O at 2.54, O at 2.54, O at 2.59, O at 2.60, O at 2.63, O at 2.63, O at 2.64 Å"}, {"atom": "La18", "spin": 0.18, "from_the_added_atom_angstrom": 3.9, "bonds": "O at 2.31, O at 2.37, O at 2.49, O at 2.50, O at 2.65, O at 2.96 Å"}, {"atom": "La10", "spin": 0.16, "from_the_added_atom_angstrom": 3.7, "bonds": "O at 2.41, O at 2.42, O at 2.47, O at 2.54, O at 2.55, O at 2.67, O at 2.79 Å"}], "unpaired_electrons_tried_in_either_method": [1], "starts": {"HSE06": 2, "r²SCAN": 16}, "largest_force_ev_per_angstrom": 0.014, "relaxed_positions_of_atoms_that_moved_over_0.15_angstrom": {"La8": [9.54, 7.42, 3.25], "La18": [10.37, 4.39, 5.47], "O23": [7.13, 6.27, 4.62], "O34": [10.78, 5.46, 3.39], "O57": [9.0, 2.54, 5.61], "O85": [8.33, 5.98, 1.64], "O86": [11.49, 8.26, 2.63], "Li111": [7.34, 5.2, 3.14]}}]}